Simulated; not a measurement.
{"formula": "Ca7NiIr2O12", "space_group": "R32", "property": "lattice thermal conductivity", "of": {"temperature_K": 300}, "method": {"name": "the phonons' Boltzmann equation with three-phonon, four-phonon and isotope scattering but none by electrons or spins, and wave-like tunnelling between branches, on forces from r²SCAN+U", "program": "The DFT code, phono3py 4.13 and FourPhonon 1.3, with our own scripts for the force constants", "known_error": "In our test of r²SCAN near 300 K on 7 crystals with such strongly damped phonons, it was typically a factor of 1.4 from the measured value, and mostly too low. None of those was a metal or a magnet, or held hydrogen."}, "notes": ["The crystal is taken as perfectly ordered, and any mixing of its elements on one kind of site, as in a solid solution, would usually lower the conductivity, and greatly if their masses differ widely.", "The conductivity is a mean over directions, for the perfect lattice as it is at 0 K, whether or not that survives to this temperature.", "The force constants were fitted to the forces in 32 randomly displaced supercells, without the long-range forces of Born charges, which need a gap.", "The strongest bonds set the cubic forces' share, which says little of a loosely held atom.", "The carriers' medians are weighted by the heat that each mode carries, and that of the free path needn't be the product of the other two. These medians follow whichever modes still carry the heat, so more scattering can raise them.", "Branches are counted from the lowest at each wavevector.", "The phonons' mesh has 375 wavevectors, and a listed mode's share of the heat is that of all its equivalent wavevectors together. The modes nearest Γ also stand for the longer waves that the mesh misses, so their shares, and those of the lowest frequencies, depend on the mesh.", "Tunnelling between branches is in the conductivity, and is left out of the shares of the heat and of the medians.", "An element's sites are numbered in the order in which the structure lists them.", "The heat capacity and the diffusivity too are the vibrations' alone.", "The supercells' electrons are smeared by 0.2 eV, which weakens any anomaly that comes from the Fermi surface.", "Wavevectors q are in the reciprocal axes of the conventional cell.", "The values leave out spin–orbit coupling.", "The remaining notes are on the crystal's structure and ground state.", "The magnetic orders were compared without spin–orbit coupling, which is strong on Ir, and can change which is lowest.", "r²SCAN+U can choose the wrong magnetic order, or give one to a crystal that really has none."], "caution": "Some of these results are doubtful; see the notes after them.", "structure": {"cell": {"a": 9.248, "c": 11.048}, "sites": [["Ca", "3a", 0, 0, 0], ["Ca", "9d", 0.6356, 0, 0], ["Ca", "9e", 0.3569, 0, 0.5], ["Ni", "3b", 0, 0, 0.5], ["Ir", "6c", 0, 0, 0.2516], ["O", "18f", 0.03, 0.1833, 0.636], ["O", "18f", 0.031, 0.8396, 0.1458]], "relaxed_in": "r²SCAN+U (U = 2.4 eV on Ni)", "starting_structure": "a calculated one from the Materials Project"}, "values": {"conductivity_W_per_m_K": 2.0, "conductivity_by_axis_W_per_m_K": {"a": 1.7, "b": 1.7, "c": 2.6}, "isotopically_pure_conductivity_W_per_m_K": 2.0, "conductivity_in_100_nm_grains_W_per_m_K": 1.7, "conductivity_by_axis_within_one_100_nm_grain_W_per_m_K": {"a": 1.5, "b": 1.5, "c": 2.2}, "frequency_below_which_heat_is_carried_in_100_nm_grains_cm-1": {"50%": 60, "90%": 264}, "percent_of_heat_by_the_lowest_three_branches_in_100_nm_grains": 76, "lattice_thermal_diffusivity_mm2_per_s": 0.73, "isochoric_heat_capacity_MJ_per_m3_K": 2.76, "heat_carriers": {"median_free_path_nm": 15, "median_speed_km_per_s": 3.1, "median_lifetime_ps": 4.3, "percent_of_heat_capacity_that_carries_half_the_heat": 0.43}, "frequency_below_which_heat_is_carried_cm-1": {"50%": 56, "90%": 195}, "percent_of_heat_by_frequency_cm-1": {"0 to 50": 45, "50 to 100": 38, "100 to 150": 5, "150 to 200": 3, "200 to 250": 1, "250 to 300": 1, "300 to 350": 1, "350 to 400": 0, "400 to 450": 0, "450 to 500": 0, "over 500": 5}, "percent_of_heat_by_branch": {"1": 21, "2": 28, "3": 32, "4": 3, "5": 1, "6": 0, "7 to 66": 15}, "modes_that_carry_the_most_heat": [{"branch": 3, "at": "q = (1/5, 0, 0)", "equivalent_wavevectors": 6, "frequency_cm-1": 45, "speed_km_per_s": 5.2, "lifetime_ps": 8.7, "percent_of_heat": 7.9}, {"branch": 3, "at": "q = (0, 0, 1/5)", "equivalent_wavevectors": 2, "frequency_cm-1": 42, "speed_km_per_s": 6.9, "lifetime_ps": 17, "percent_of_heat": 6.4}, {"branch": 3, "at": "q = (0, 1/5, 1/5)", "equivalent_wavevectors": 6, "frequency_cm-1": 59, "speed_km_per_s": 5.6, "lifetime_ps": 5.8, "percent_of_heat": 4.9}, {"branch": 2, "at": "q = (1/5, 0, 1/5)", "equivalent_wavevectors": 6, "frequency_cm-1": 35, "speed_km_per_s": 3.3, "lifetime_ps": 14, "percent_of_heat": 4.2}, {"branch": 2, "at": "q = (1/5, 0, 0)", "equivalent_wavevectors": 6, "frequency_cm-1": 27, "speed_km_per_s": 3.2, "lifetime_ps": 11, "percent_of_heat": 3.8}, {"branch": 2, "at": "q = (0, 1/5, 1/5)", "equivalent_wavevectors": 6, "frequency_cm-1": 35, "speed_km_per_s": 3.4, "lifetime_ps": 12, "percent_of_heat": 3.8}, {"branch": 3, "at": "q = (1/5, 0, 1/5)", "equivalent_wavevectors": 6, "frequency_cm-1": 60, "speed_km_per_s": 5.6, "lifetime_ps": 3.9, "percent_of_heat": 3.3}, {"branch": 1, "at": "q = (1/5, 0, 0)", "equivalent_wavevectors": 6, "frequency_cm-1": 21, "speed_km_per_s": 2.6, "lifetime_ps": 14, "percent_of_heat": 3.1}], "heat_capacity_weighted_anharmonic_linewidth_percent_of_frequency": 6.1, "cubic_forces_at_classical_thermal_displacements_percent_of_harmonic": 15, "four_phonon_percent_of_heat_carrying_phonons_scattering": 10, "tunnelling_percent_of_conductivity": 30}, "ground_state": {"method": "r²SCAN+U", "program": "dft", "energy_above_hull_meV_per_atom": 54, "magnetic_order": "ferrimagnetic"}, "notes_on_the_results": {"notes": ["The forces are those of the ferrimagnetic state that was calculated, at 0 K. Its spins or orbitals then have less symmetry than the crystal, so the fit averages the force constants over their domains, and misses the harmonic forces by 3.7%. Heat that the spins carry is left out, and so is their scattering of phonons. That scattering would lower the lattice's part, above all where the spins are disordered.", "In r²SCAN+U the crystal has no gap, or one of under 0.1 eV. Heat that electrons carry, which is most of a good metal's, is left out, and so is their scattering of phonons. In our test, InAs, InSb and black phosphorus, whose calculated gaps are under 0.1 eV, came within 13% of their measured conductivities. Cu, TiC and θ-TaN came within 15% of the lattice's part in published calculations that have that scattering, but W was 4 times as high. Al was about 2 to 3.5 times as high as published even without it. TiN, HfN, TaC and NbC, which were checked for their high values, were 4 to 9 times as high as published lattice parts.", "The conductivity would be 9% higher without four-phonon scattering, and unchanged in the relaxation-time approximation.", "Our own correction for the longest sound waves, which phono3py's mesh samples poorly, gives 12% of the conductivity.", "The grains' walls are taken to scatter every phonon. The conductivity in grains includes 0.60 W/(m K) of tunnelling, which was calculated again with the walls' scattering added to the modes' widths. The values by axis within one grain include tunnelling.", "Tunnelling isn't calculated again for the mean values without four-phonon scattering and with one isotope of each element, but is held at 0.60 W/(m K).", "By the fitted force constants, the lowest optical mode at Γ is 109 cm⁻¹, moving the atoms mostly perpendicular to c, with 65% of its kinetic energy on Ni and 23% on Ca; and the lowest mode of the waves that double the cell, at q = (1/2, 0, 1/2), is 63 cm⁻¹, moving the atoms mostly perpendicular to c, with 39% of its kinetic energy on Ir, 25% on O (20% on O1), 20% on Ca (11% on Ca3) and 16% on Ni. A mode can be low because its atoms are heavy, so these shares needn't show which atom is held most loosely.", "At 300 K its phonons are strongly damped. Heat then also shifts their frequencies, which is left out, and can change the value by a third or more.", "A separate calculation of its harmonic spectrum, by frozen waves, found no imaginary mode at its own wavevectors.", "The remaining notes are on the crystal's structure and ground state.", "A distortion to a lower symmetry strains the crystal by up to 0.7% and shifts atoms by up to 0.05 Å, which is averaged out in the structure that is given.", "The crystal comes out as a metal with its U, which suits insulators: a U favours moments, and an order of charges or orbitals that would open a gap can be missed."]}, "run_times": {"this_property": ["Drawing of randomly displaced supercells: 4 s on 4 vCPUs (Intel Xeon).", "r²SCAN+U single point, 34 runs (spin-polarised): from 3.7 min (132 atoms, 12 k-points) to 17 min (220 atoms, 16 k-points) on 16 vCPUs, summing to 5.4 h.", "r²SCAN+U single point, 2 runs (220 atoms, 36 k-points, spin-polarised): 18 to 26 min each on 32 vCPUs (AMD EPYC).", "phono3py and FourPhonon, phonon Boltzmann transport with three-phonon scattering and randomly sampled four-phonon processes, after a fit of force constants to given forces (22 atoms, 375 three-phonon q-points): 5.3 min on 16 vCPUs (AMD EPYC).", "Together these used 112 vCPU-hours."]}}